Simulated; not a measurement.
{"material": "amorphous SiO₂/largely crystalline HfO₂ with an oxide layer of 75% Ac and 25% Ce", "family": "dipole layers between amorphous silica and largely crystalline hafnia", "design": {"dopant": "Ac", "codopant": "Ce", "share": 25}, "added_cations_1e14_per_cm2": {"Ac": 5.44, "Ce": 1.81}, "method": "Learned potentials made this structure. NEP89 quenched the two films, and PET-MAD relaxed them, and then, with every mass set to 25 u, melted the middle of the stack at 5000 K, held it at 3200 K for 4.5 ps, cooled it to 1400 K in 9 ps and then to 100 K, and relaxed it. r²SCAN at 500 eV (PAW, Γ point, dipole correction) then relaxed it for up to 12 steps, towards 0.12 eV/Å. Atoms tagged 0 stayed where the potentials put them, and those tagged 2 moved as one body. The undoped stacks' and crystalline oxides' values were calculated beforehand in the DFT code, with the same PAW files. A threshold shift is the vacuum step of a blank, which is the same stack with a layer of HfO₂, less this stack's.", "check_against_measurements": "This method missed its check: for six elements, differences between mean shifts were 0.32 V off, where 0.25 was allowed and predicting no change gives 0.44. That supports a large change's direction, and not its size. The other quantities are unchecked. No measured shift was compared for Ac. No measured shift was compared for Ce.", "limits": "There is no silicon channel, gate metal or fixed charge, and the layer was put at the interface by hand. The potentials have no explicit long-range electrostatics. PET-MAD's energies favour large dipoles more than r²SCAN's do, so it probably exaggerates differences between layers. The slab's free faces can set its gap. The melt's height is fixed by an assumed volume for each oxide, which the added thickness mostly repeats.", "note": "This is one small glass. Its step scatters from glass to glass by 0.6 to 1.2 V, depending on the layer, so only the mean of many is a prediction. A state's shares are as the DFT code divides it among the atoms, and another division would give other shares.", "zero_of_the_shifts": "The blank only adds HfO₂ to HfO₂, which should shift nothing, yet its vacuum step lies 0.26 ± 0.05 V from that of the stack with no layer, for an unknown cause. So the zero of these shifts is unsure by about that much, and those from the blank were mostly more negative than the measured ones.", "threshold_shift_of_all_cells_V": {"mean": -0.518, "standard_error": 0.067, "cells": 126, "mean_from_the_stack_with_no_layer": -0.249}, "r2SCAN": {"vacuum_step_hafnia_less_silica_eV": -1.746, "slab_gap_eV": 1.583, "highest_filled_state_shares": {"O": 0.96, "Si": 0.02, "Hf": 0.0, "Ac": 0.01, "Ce": 0.0}, "lowest_empty_state_shares": {"O": 0.03, "Si": 0.0, "Hf": 0.0, "Ac": 0.0, "Ce": 0.97}, "threshold_shift_V": 0.245, "largest_force_left_eV_per_angstrom": 0.536, "dopants": {"Ac": {"effective_coordination_number": 5.86, "oxygen_bond_angstrom": 2.534, "share_of_its_oxygens_on_Si": 0.62, "share_of_its_oxygens_on_Hf": 0.56}, "Ce": {"effective_coordination_number": 4.94, "oxygen_bond_angstrom": 2.216, "share_of_its_oxygens_on_Si": 0.3, "share_of_its_oxygens_on_Hf": 0.6}}, "Si_O_Si_bridges": 38, "oxygens_on_one_Si": 20, "O_O_bonds": 0}, "structure_from_the_learned_potentials": {"cell_angstrom": [10.5, 10.5, 30.0], "elements": "O Si O O O O Si O O O Si O O O Si O O Si O Si O Si O O O Si O Si Si O Si Si O O O O Si O O O O O Si O O O O O Si Si Si Si O O O O O O O O Si O O Si Si Si O O Si O Si O O Hf O Hf Hf Hf Hf O Hf O Hf Hf O O Hf O Hf O Hf O Hf O O Hf O O O Hf O Hf O O O O O O O O O O Hf O O O O O O O O O O O Hf Hf Hf O Hf O O Hf O O O O Hf O Hf O Hf O O O Ac Ac O O Ac Ac Ce O O Ac O O O O Ac O Ce O O O O", "tags": "010100001001101001000101011101000010001111011110110101011011111010010011112211221221121212112222111112212221122121222111122212211112121112222121111111111111111111111", "positions_angstrom": [[2.121, 7.28, 5.296], [4.467, 9.844, 10.786], [10.264, 1.556, 8.031], [4.712, 6.663, 14.596], [2.691, 8.242, 7.785], [8.355, 8.876, 6.85], [4.831, 10.38, 6.18], [0.05, 10.174, 6.07], [6.344, 9.139, 13.82], [6.27, 8.581, 8.418], [0.687, 0.964, 6.807], [4.476, 9.9, 15.488], [1.265, 2.782, 10.144], [10.127, 7.461, 5.667], [0.866, 6.764, 11.301], [0.096, 8.623, 8.083], [5.405, 4.219, 6.446], [5.672, 7.33, 9.453], [1.073, 3.748, 7.636], [0.381, 2.865, 8.79], [3.674, 9.359, 5.601], [8.56, 3.172, 10.52], [3.021, 3.514, 5.773], [10.058, 7.685, 11.583], [0.8, 4.905, 5.312], [5.225, 6.161, 16.053], [7.565, 5.692, 13.016], [9.705, 0.481, 15.572], [0.868, 6.426, 5.88], [5.207, 4.916, 12.09], [1.425, 3.586, 6.06], [3.498, 0.993, 8.402], [4.831, 1.484, 5.705], [4.603, 10.494, 7.772], [5.944, 10.498, 10.897], [6.742, 6.724, 6.689], [9.913, 8.779, 6.62], [4.023, 2.496, 8.004], [3.508, 0.44, 9.961], [9.219, 5.054, 15.403], [8.449, 9.823, 11.263], [7.458, 4.261, 10.865], [6.857, 8.356, 6.932], [1.711, 3.057, 12.709], [0.644, 5.153, 11.306], [9.492, 3.6, 9.279], [6.596, 6.76, 10.661], [1.055, 6.288, 7.498], [5.909, 3.422, 17.039], [6.665, 5.444, 11.676], [1.317, 7.613, 8.388], [9.827, 9.314, 11.978], [0.813, 2.128, 5.657], [2.001, 6.946, 12.463], [2.126, 0.716, 7.55], [3.867, 9.691, 12.318], [2.153, 5.762, 14.85], [6.137, 9.443, 5.936], [7.897, 1.721, 10.383], [1.522, 7.229, 9.918], [1.699, 7.127, 14.053], [9.67, 3.122, 11.804], [5.239, 1.961, 17.178], [5.452, 5.758, 7.059], [7.385, 0.547, 11.407], [3.242, 7.932, 6.268], [4.287, 6.706, 6.452], [4.54, 8.293, 10.187], [4.372, 2.923, 6.461], [5.309, 5.519, 8.666], [0.762, 3.542, 11.518], [0.654, 10.161, 11.65], [4.226, 9.604, 20.907], [6.138, 3.415, 20.614], [2.58, 3.476, 22.683], [4.33, 4.89, 23.169], [4.254, 5.852, 19.189], [9.453, 3.591, 20.53], [4.33, 10.138, 23.182], [6.085, 6.002, 22.889], [6.182, 8.902, 20.428], [9.579, 3.473, 22.687], [0.83, 4.888, 23.169], [0.438, 5.686, 16.108], [4.289, 6.475, 17.308], [2.58, 0.75, 22.886], [1.104, 5.81, 19.439], [4.329, 8.764, 24.654], [0.46, 8.646, 17.554], [7.826, 3.515, 24.642], [4.463, 8.604, 14.01], [5.876, 4.229, 18.532], [9.581, 2.222, 24.271], [2.579, 8.724, 22.699], [4.327, 3.518, 24.64], [0.831, 10.136, 23.182], [5.98, 9.974, 18.769], [1.37, 6.727, 17.631], [2.406, 8.514, 14.442], [1.023, 2.268, 17.757], [8.022, 7.818, 20.095], [7.832, 4.888, 23.172], [0.83, 6.322, 24.7], [7.757, 4.774, 21.007], [4.331, 1.079, 24.699], [6.077, 3.478, 22.685], [6.078, 8.726, 22.699], [7.817, 10.123, 21.044], [10.199, 2.242, 19.342], [0.831, 1.078, 24.701], [0.833, 3.517, 24.64], [0.17, 7.073, 14.495], [2.581, 7.469, 24.278], [4.422, 4.668, 20.987], [7.836, 6.322, 24.703], [9.58, 0.745, 22.891], [6.082, 0.751, 22.889], [1.068, 3.95, 16.796], [7.738, 2.376, 20.18], [7.373, 3.072, 16.475], [0.418, 7.603, 20.044], [9.582, 6.0, 22.884], [9.578, 8.722, 22.698], [4.33, 6.324, 24.698], [2.39, 8.805, 20.528], [7.829, 10.136, 23.184], [6.081, 2.226, 24.27], [9.531, 7.312, 16.953], [2.905, 3.106, 20.58], [0.886, 4.441, 21.042], [2.667, 4.424, 19.061], [2.581, 2.227, 24.268], [9.694, 9.683, 18.682], [2.579, 6.003, 22.884], [9.901, 1.478, 16.875], [2.246, 9.292, 18.557], [9.522, 9.017, 20.598], [7.831, 1.077, 24.704], [9.582, 7.469, 24.278], [0.831, 8.764, 24.654], [6.082, 7.471, 24.28], [2.842, 6.872, 20.126], [7.826, 8.762, 24.656], [5.662, 7.088, 19.719], [8.438, 3.404, 14.121], [3.745, 4.159, 13.675], [8.127, 0.081, 15.757], [0.844, 9.967, 21.109], [8.285, 7.585, 14.497], [7.841, 6.244, 18.412], [6.065, 0.723, 14.739], [7.285, 1.265, 12.876], [2.312, 1.703, 19.316], [1.734, 0.43, 13.503], [9.791, 4.987, 19.054], [4.64, 2.129, 20.384], [4.591, 1.987, 14.078], [9.588, 9.369, 13.562], [7.986, 0.928, 18.309], [5.194, 4.468, 15.956], [3.838, 0.413, 18.056], [10.128, 1.463, 14.352], [0.269, 9.782, 15.928], [6.718, 6.68, 16.283], [2.377, 1.151, 16.762]]}, "structure_after_r2SCAN": {"cell_angstrom": [10.5, 10.5, 30.0], "elements": "O Si O O O O Si O O O Si O O O Si O O Si O Si O Si O O O Si O Si Si O Si Si O O O O Si O O O O O Si O O O O O Si Si Si Si O O O O O O O O Si O O Si Si Si O O Si O Si O O Hf O Hf Hf Hf Hf O Hf O Hf Hf O O Hf O Hf O Hf O Hf O O Hf O O O Hf O Hf O O O O O O O O O O Hf O O O O O O O O O O O Hf Hf Hf O Hf O O Hf O O O O Hf O Hf O Hf O O O Ac Ac O O Ac Ac Ce O O Ac O O O O Ac O Ce O O O O", "tags": "010100001001101001000101011101000010001111011110110101011011111010010011112211221221121212112222111112212221122121222111122212211112121112222121111111111111111111111", "positions_angstrom": [[2.121, 7.28, 5.296], [4.43, 9.824, 10.711], [10.264, 1.556, 8.031], [4.525, 6.829, 14.505], [2.691, 8.242, 7.785], [8.355, 8.876, 6.85], [4.831, 10.38, 6.18], [0.05, 10.174, 6.07], [6.249, 9.155, 13.754], [6.27, 8.581, 8.418], [0.687, 0.964, 6.807], [4.343, 10.266, 15.279], [1.255, 2.758, 10.143], [10.127, 7.461, 5.667], [0.837, 6.7, 11.259], [0.096, 8.623, 8.083], [5.405, 4.219, 6.446], [5.664, 7.319, 9.42], [1.073, 3.748, 7.636], [0.381, 2.865, 8.79], [3.674, 9.359, 5.601], [8.553, 3.153, 10.484], [3.021, 3.514, 5.773], [9.969, 7.554, 11.439], [0.8, 4.905, 5.312], [5.011, 6.388, 15.999], [7.432, 5.781, 12.956], [9.517, 0.79, 15.74], [0.868, 6.426, 5.88], [5.11, 5.088, 11.906], [1.425, 3.586, 6.06], [3.498, 0.993, 8.402], [4.831, 1.484, 5.705], [4.603, 10.494, 7.772], [5.911, 10.477, 10.739], [6.742, 6.724, 6.689], [9.913, 8.779, 6.62], [4.023, 2.496, 8.004], [3.469, 0.429, 9.934], [9.063, 5.268, 15.282], [8.406, 9.703, 10.878], [7.432, 4.208, 10.922], [6.857, 8.356, 6.932], [1.7, 2.982, 12.715], [0.641, 5.093, 11.33], [9.497, 3.634, 9.268], [6.689, 6.777, 10.551], [1.055, 6.288, 7.498], [5.706, 3.724, 17.062], [6.616, 5.488, 11.58], [1.317, 7.613, 8.388], [9.76, 9.209, 11.65], [0.813, 2.128, 5.657], [1.935, 6.989, 12.438], [2.126, 0.716, 7.55], [3.843, 9.749, 12.25], [2.021, 5.803, 14.811], [6.137, 9.443, 5.936], [7.886, 1.718, 10.161], [1.535, 7.165, 9.898], [1.621, 7.177, 14.023], [9.641, 3.039, 11.772], [5.065, 2.256, 17.298], [5.452, 5.758, 7.059], [7.412, 0.466, 11.103], [3.242, 7.932, 6.268], [4.287, 6.706, 6.452], [4.518, 8.254, 10.166], [4.372, 2.923, 6.461], [5.309, 5.519, 8.666], [0.738, 3.478, 11.536], [0.594, 10.024, 11.297], [4.013, 9.958, 20.881], [5.963, 3.817, 20.541], [2.362, 3.864, 22.604], [4.113, 5.278, 23.09], [4.004, 6.202, 19.108], [9.311, 3.955, 20.462], [4.112, 10.526, 23.103], [5.867, 6.39, 22.809], [5.941, 9.222, 20.379], [9.361, 3.86, 22.608], [0.612, 5.276, 23.09], [0.255, 5.86, 16.059], [4.079, 6.849, 17.223], [2.362, 1.138, 22.807], [0.886, 6.146, 19.353], [4.111, 9.152, 24.575], [0.189, 8.853, 17.567], [7.609, 3.903, 24.562], [4.297, 8.78, 13.957], [5.585, 4.614, 18.523], [9.363, 2.61, 24.192], [2.362, 9.112, 22.62], [4.109, 3.906, 24.56], [0.614, 10.524, 23.103], [5.663, 10.179, 18.638], [1.197, 6.992, 17.52], [2.297, 8.589, 14.433], [0.938, 2.508, 17.764], [7.766, 8.126, 20.174], [7.614, 5.276, 23.093], [0.612, 6.71, 24.62], [7.553, 5.152, 20.97], [4.113, 1.467, 24.62], [5.86, 3.866, 22.606], [5.86, 9.114, 22.62], [7.57, 10.52, 20.921], [10.476, 2.663, 19.576], [0.613, 1.466, 24.621], [0.615, 3.905, 24.56], [0.093, 7.24, 14.453], [2.363, 7.857, 24.199], [4.2, 5.031, 20.903], [7.618, 6.71, 24.623], [9.362, 1.133, 22.812], [5.865, 1.138, 22.809], [0.884, 4.17, 16.824], [7.611, 2.836, 19.972], [7.238, 3.459, 16.69], [0.135, 8.007, 19.73], [9.364, 6.388, 22.805], [9.361, 9.11, 22.618], [4.113, 6.711, 24.619], [2.204, 9.208, 20.417], [7.611, 10.524, 23.105], [5.863, 2.614, 24.19], [9.322, 7.519, 16.874], [2.756, 3.369, 20.495], [0.621, 4.992, 21.032], [2.444, 4.741, 19.037], [2.364, 2.615, 24.189], [9.351, 9.976, 18.578], [2.361, 6.39, 22.804], [9.732, 1.719, 17.054], [2.027, 9.633, 18.435], [9.269, 9.377, 20.493], [7.613, 1.465, 24.625], [9.364, 7.856, 24.199], [0.613, 9.152, 24.575], [5.864, 7.859, 24.201], [2.584, 7.258, 20.046], [7.608, 9.15, 24.576], [5.398, 7.421, 19.695], [8.09, 3.613, 14.074], [3.742, 4.299, 13.57], [7.939, 0.34, 15.801], [0.625, 10.296, 21.025], [8.208, 7.669, 14.418], [7.609, 6.555, 18.405], [6.239, 0.75, 14.387], [7.414, 1.095, 12.602], [2.503, 1.978, 19.035], [1.155, 0.317, 13.432], [9.59, 5.279, 18.943], [4.499, 2.496, 20.622], [5.675, 2.716, 14.083], [9.558, 9.458, 13.238], [7.569, 1.216, 18.237], [4.926, 4.71, 15.981], [3.656, 0.549, 17.585], [9.842, 1.686, 14.448], [0.011, 9.996, 15.888], [6.515, 6.887, 16.211], [2.14, 1.394, 16.481]]}, "run_times": ["melt and quench of 2 cells with the learned potential PET-MAD, 64 runs (165 atoms): 2,107 to 7,137 s each on 4 vCPUs (AMD EPYC, Intel Xeon).", "r²SCAN relaxation, 128 runs (165 atoms): 450 to 18,720 s each on 16 vCPUs (AMD EPYC, Intel Xeon).", "HSE06 single point, 4 runs (165 atoms): 809 to 3,202 s each on 16 vCPUs (AMD EPYC, Intel Xeon)."]}